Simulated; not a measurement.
{"material": "amorphous Fe₈₂Nb₁₈", "nominal_atomic_percent": {"Fe": 82.0, "Nb": 18.0}, "how_its_cells_were_made": "The learned potential PET-OMat-S 1.0 cooled 4 melts of about 100 atoms (starting temperature 1500 to 1700 K) at 13 to 41 K/ps, with its pressure corrected to DFT's, to 45% of their starting temperature, and then to 300 K in a few ps. VASP, in r²SCAN at one k-point, with collinear spin from a ferromagnetic start, then relaxed each glass's atoms and volume at 0 K. So fast a quench leaves more disorder than a real glass has, and the composition may really crystallise or unmix.", "cell": "Number 1 of 4. One cell's values scatter about the glass's.", "atoms_in_the_cell": {"Fe": 82, "Nb": 18}, "structure": {"method": "A learned potential's quench, relaxed in r²SCAN by VASP.", "cubic_cell_side_angstrom": 10.941, "positions_angstrom": {"Fe": [[9.78, 3.35, 3.51], [2.22, 2.32, 1.61], [0.5, 4.16, 1.74], [7.54, 10.78, 6.46], [7.13, 7.0, 5.63], [8.55, 1.87, 7.13], [4.43, 9.52, 0.44], [1.41, 6.06, 10.79], [0.39, 8.12, 5.76], [0.02, 3.82, 10.34], [9.85, 6.0, 0.29], [3.7, 3.41, 6.06], [3.93, 1.41, 7.74], [3.79, 8.33, 7.65], [8.99, 10.15, 2.99], [9.56, 1.08, 4.83], [2.68, 3.98, 10.55], [0.69, 10.28, 9.64], [0.46, 6.72, 2.09], [8.18, 1.59, 2.31], [7.36, 2.53, 9.17], [6.1, 0.74, 10.87], [7.79, 2.78, 4.95], [3.54, 4.16, 8.22], [10.22, 3.62, 8.08], [5.86, 7.72, 1.34], [5.19, 7.63, 9.66], [4.7, 2.36, 9.7], [3.74, 2.69, 3.65], [8.12, 0.0, 9.1], [4.69, 0.04, 4.09], [4.15, 6.18, 0.42], [5.93, 2.11, 2.86], [0.37, 1.6, 6.57], [9.11, 7.59, 7.06], [9.35, 5.62, 2.57], [10.62, 5.85, 6.66], [1.98, 10.23, 1.01], [7.56, 6.8, 9.51], [1.26, 5.09, 8.54], [10.04, 3.5, 5.77], [3.91, 9.15, 2.84], [7.41, 5.62, 0.88], [6.14, 0.82, 8.12], [10.51, 10.3, 0.79], [3.27, 5.14, 4.65], [2.77, 1.14, 5.69], [9.03, 1.8, 10.75], [4.65, 7.96, 5.36], [2.67, 8.65, 9.91], [8.5, 4.39, 9.94], [0.76, 1.52, 10.87], [6.29, 10.31, 2.01], [9.05, 9.41, 5.23], [4.45, 2.99, 1.03], [2.7, 9.38, 5.19], [5.83, 3.33, 7.55], [2.38, 7.32, 3.87], [6.86, 3.08, 0.62], [6.76, 9.16, 10.46], [7.11, 6.43, 3.19], [7.22, 0.38, 4.21], [0.74, 7.84, 8.32], [4.82, 10.25, 6.43], [7.51, 4.0, 2.91], [4.69, 6.79, 3.28], [8.64, 5.25, 4.9], [4.69, 10.1, 9.01], [5.41, 4.82, 2.08], [4.18, 0.69, 1.7], [1.33, 2.89, 4.14], [0.53, 10.6, 5.13], [3.2, 6.35, 9.13], [2.63, 7.74, 1.4], [3.07, 0.55, 10.21], [0.44, 8.19, 0.2], [9.19, 3.68, 1.18], [10.0, 6.1, 8.94], [9.35, 7.46, 4.09], [8.24, 10.66, 0.62], [1.41, 3.95, 6.38], [10.34, 1.31, 8.86]], "Nb": [[1.75, 2.38, 8.56], [8.63, 8.09, 1.48], [6.68, 8.85, 4.01], [5.23, 6.04, 7.24], [0.47, 8.98, 3.08], [2.39, 6.53, 6.52], [2.27, 0.36, 3.37], [2.18, 10.27, 7.59], [10.07, 10.2, 7.3], [9.33, 8.71, 9.66], [5.87, 4.69, 4.85], [5.55, 1.75, 5.64], [2.73, 5.01, 2.25], [0.48, 5.47, 4.29], [6.76, 8.72, 7.66], [10.7, 1.3, 2.33], [5.68, 4.79, 9.86], [7.96, 4.84, 7.4]]}}, "density": {"method": "The volume that VASP's r²SCAN gave after the learned potential's quench.", "known_error": "Against 31 measured amorphous metals it was 3% high on average, and its root-mean-square error in a change was 9%.", "g_per_cm3": 7.93}}